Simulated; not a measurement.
{"film": "amorphous In–Zn oxide (In:Zn = 1:5)", "defect": "one added H", "method": "Plane-wave PAW DFT in VASP 6.6.1, with the potentials In_d, Ga_d_GW, Zn, O and H, at 450 eV, in a periodic amorphous cell of about 72 metal atoms, made self-consistent at the one k-point (¼, ¼, ¼). Each run begins with a rough one in PBEsol, which in a charged cell gives a BRMIX warning, as it starts from neutral atoms. Every run is a single point at a structure that r²SCAN relaxed in our DFT code, in a cell that a learned potential had quenched. A defect's structure is a minimum from a search about one site. It needn't be the lowest there, nor its charge the stable one. The cell has one defect for about 100 O, and a uniform background cancels any charge. Its O are matched to the perfect film's by the least movement, which also names any vacant site, and a distance from the defect is from the nearest of that site and its H. The O K edge is the absorption of X-rays by one O's 1s electron, in the dipole approximation, as the mean of three polarisations. The cell is made self-consistent, without spin, with a whole 1s electron or half of one taken from that O and from the cell, in the meta-GGA r²SCAN or LAK. With that density held, the empty levels are found at four special k-points. A line's energy is its level, plus the cost in total energy of the whole hole in the same functional, plus one constant for each method, which puts crystalline ZnO's highest peak at 537.6 eV, the median of seven published spectra, which span 1.1 eV. Lines are Gaussians, 1 eV wide at half height, and there are no vibrations or excitations of a second electron. Everything is for 528 to 548 eV. The edge is where the cross-section first reaches 0.25 Mb, the mean energy is weighted by it, and a peak is a maximum that stands out by 3% of the highest. An initial-state shift is the depth of r²SCAN's 1s level with no hole, less the mean in the perfect cell. For that, the levels of the half of the atoms that lie furthest from the defect are aligned with the perfect cell's. The O is the hydroxyl's, or at a vacancy the one within 4 Å whose level the vacancy changes most, up or down. It's compared with the O at the same site of the perfect film. A film's spectrum would be the mean over all its O. The initial-state shifts aren't corrected for the charged defect's periodic images or background. In, Ga and Zn count as bonded to O within 2.65, 2.35 and 2.5 Å, and to H within 2.45, 2.2 and 2.25, and H to O within 1.3.", "film's_making": "The film is modelled by 6 cubic, periodic and stoichiometric cells of 150 atoms, with no surface and no hydrogen of their own. A learned potential cooled each from a melt, at 30 K/ps from 1,900 to 700 K, at no pressure. Most compositions were cooled more slowly, but those like this one then tend to crystallise. 2 more of this film's cells were dropped for beginning to crystallise. r²SCAN relaxed the cells to zero pressure, though a cube keeps a shear stress of about 1 GPa, and aged them: it put a vacancy (neutral, and +2) or a proton at each O, or a hydride beside each metal atom, relaxed, undid that and relaxed again, and kept any form that was over 0.04 eV lower with no O–O or metal–metal bond. A wider search can still find lower ones. A sputtered or ALD film isn't made so, and its structure may differ.", "known_errors": "At three sites in r²SCAN with a whole hole, a 3×3×3 mesh in place of the four k-points changed the cross-section by 1% on average, and moved the edge and peaks by at most 0.1 eV, though a faint peak can come or go. No larger cell was tried, and no second code has repeated a spectrum.", "lab_check": "Six measured peaks of crystalline β-Ga₂O₃, In₂O₃ and Mg(OH)₂ were compared with our nearest ones. On the scale that we had fixed beforehand, from the highest peaks of ZnO and MgO, r²SCAN's with a whole hole were 1.0 eV off on average, or 30% of the peaks' spacing, which misses our bar of 15%. That matched different peaks of MgO, so after seeing the spectra we set the scale here on ZnO alone. On it the miss is 0.5 eV (15%) with a whole hole in either functional, which is no fresh test. Half a hole does as well on the oxides, but gives no separate first peak in the hydroxide. The heights weren't checked, and we found no measured spectrum of a film like these or of a defect.", "series": "O K edges: added H atoms in amorphous In–Zn oxide (In:Zn = 1:5)", "cell": {"name": "cell 1, site 148, from a later search", "atoms_with_no_defect": "In12 Zn60 O78", "side_Å": 12.31, "film's_density_g/cm³": 5.92}, "charge": "+1", "hydrogen_is": "a hydroxyl", "atoms_within_4_Å_of_the_defect_or_described_below,_by_their_numbers_in_this_cell,_xyz_in_Å": "H 150: 0.00 0.00 0.00; O 92: -0.34 0.78 -0.46; O 109: 0.52 -1.13 1.66; Zn 44: -1.31 -1.76 1.07; Zn 52: 1.31 0.54 2.12; Zn 22: 0.38 2.48 0.42; Zn 65: -0.08 0.92 -2.41; Zn 59: -2.37 1.16 -0.15; O 121: 1.59 -0.83 -2.00; O 122: -2.26 -0.11 1.46; Zn 57: -0.05 -2.16 -1.68; O 115: 2.23 1.64 0.60; Zn 14: 2.08 -1.99 0.76; In 5: 2.87 0.52 -1.07; O 119: 0.06 1.98 2.53; O 105: -1.82 -2.64 -0.58; O 146: -0.77 -0.77 -3.10; O 74: -1.56 3.05 0.21; O 148: 1.16 -3.26 -0.44; Zn 35: -1.74 0.98 2.99; O 88: 1.78 1.82 -2.79; O 137: 3.64 -1.01 0.15; O 136: -3.15 0.89 -2.04; Zn 62: -0.25 -1.66 3.51; O 80: -1.00 2.69 -2.71", "about_this_form": ["The film doesn't go back once this defect is undone, so its changes include a lasting rearrangement."], "O": "atom 92", "is": "a hydroxyl's O", "neighbours_(and_how_many_O_each_metal_has)": "Zn at 1.97 Å (5 O), Zn at 2.05 Å (5 O), Zn at 2.09 Å (5 O); H at 0.969 Å", "from_the_defect_Å": 0.97, "in_the_perfect_film": "Zn at 1.92 Å (4 O), Zn at 1.99 Å (5 O), Zn at 2.09 Å (5 O), Zn at 2.12 Å (5 O)", "moved_from_there_Å": 0.25, "initial-state_shift_in_r²SCAN_eV": 0.49, "of_which_the_change_from_the_perfect_film_eV": 1.02, "absorption_in_the_perfect_film": {"cross-section_in_Mb_at_every_0.5_eV_from_528_eV": {"r²SCAN, whole hole": "0.00 0.00 0.00 0.00 0.01 0.04 0.09 0.16 0.23 0.30 0.46 0.79 1.14 1.18 1.02 0.91 0.91 0.93 0.89 0.85 0.80 0.70 0.59 0.52 0.48 0.46 0.43 0.38 0.34 0.35 0.38 0.39 0.38 0.36 0.36 0.33 0.31 0.31 0.34 0.34 0.33", "r²SCAN, half a hole": "0.00 0.00 0.00 0.02 0.05 0.09 0.15 0.20 0.23 0.29 0.46 0.75 1.03 1.08 1.01 1.03 1.10 1.10 1.09 1.11 1.05 0.90 0.78 0.69 0.67 0.64 0.56 0.48 0.45 0.46 0.49 0.47 0.44 0.43 0.41 0.37 0.36 0.39 0.39 0.37 0.37", "LAK, whole hole": "0.00 0.00 0.00 0.00 0.01 0.04 0.10 0.17 0.23 0.31 0.48 0.81 1.12 1.14 0.99 0.86 0.87 0.89 0.85 0.81 0.76 0.67 0.57 0.50 0.46 0.45 0.43 0.38 0.34 0.34 0.37 0.38 0.36 0.35 0.34 0.32 0.30 0.31 0.34 0.33 0.32"}, "peaks_in_eV_(and_Mb)": {"r²SCAN, whole hole": "534.3 (1.21), 543.5 (0.39)", "r²SCAN, half a hole": "534.3 (1.09), 536.1 (1.11), 543.1 (0.49)", "LAK, whole hole": "534.2 (1.17), 536.3 (0.89), 543.4 (0.38)"}, "edge_eV": {"r²SCAN, whole hole": 532.15, "r²SCAN, half a hole": 532.22, "LAK, whole hole": 532.14}, "mean_energy_eV": {"r²SCAN, whole hole": 538.36, "r²SCAN, half a hole": 538.58, "LAK, whole hole": 538.33}}, "absorption_with_the_defect": {"cross-section_in_Mb_at_every_0.5_eV_from_528_eV": {"r²SCAN, whole hole": "0.00 0.00 0.00 0.00 0.00 0.00 0.00 0.01 0.02 0.06 0.14 0.28 0.44 0.58 0.63 0.72 0.92 1.01 1.01 1.00 1.13 1.39 1.38 1.05 0.74 0.58 0.53 0.53 0.53 0.53 0.54 0.53 0.49 0.45 0.41 0.36 0.34 0.36 0.39 0.40 0.39", "r²SCAN, half a hole": "0.00 0.00 0.00 0.00 0.00 0.00 0.00 0.01 0.04 0.07 0.13 0.18 0.27 0.41 0.51 0.59 0.70 0.76 0.77 0.82 1.02 1.33 1.60 1.46 1.09 0.88 0.80 0.76 0.72 0.69 0.72 0.75 0.71 0.61 0.51 0.44 0.43 0.45 0.48 0.48 0.49", "LAK, whole hole": "0.00 0.00 0.00 0.00 0.00 0.00 0.00 0.01 0.02 0.06 0.14 0.29 0.46 0.59 0.62 0.69 0.89 1.01 1.03 1.01 1.07 1.31 1.35 1.07 0.76 0.57 0.50 0.51 0.51 0.52 0.53 0.52 0.48 0.46 0.41 0.36 0.33 0.35 0.38 0.40 0.39"}, "peaks_in_eV_(and_Mb)": {"r²SCAN, whole hole": "538.7 (1.43)", "r²SCAN, half a hole": "539.1 (1.61), 543.5 (0.75)", "LAK, whole hole": "538.8 (1.38)"}, "edge_eV": {"r²SCAN, whole hole": 533.4, "r²SCAN, half a hole": 533.9, "LAK, whole hole": 533.38}, "mean_energy_eV": {"r²SCAN, whole hole": 539.63, "r²SCAN, half a hole": 540.33, "LAK, whole hole": 539.61}}, "change_from_the_perfect_film_eV": {"edge": {"r²SCAN, whole hole": 1.25, "r²SCAN, half a hole": 1.67, "LAK, whole hole": 1.23}, "mean energy": {"r²SCAN, whole hole": 1.27, "r²SCAN, half a hole": 1.75, "LAK, whole hole": 1.27}}, "run_times": ["r²SCAN ground state, with core levels and field gradients, in VASP, 2 runs (150 to 151 atoms): 452 to 479 s each on 16 vCPUs (AMD EPYC).", "r²SCAN single point with a core hole, and its absorption at that density, in VASP, 2 runs (150 to 151 atoms): 1,007 to 1,310 s each on 16 vCPUs (AMD EPYC).", "r²SCAN single point with half a core hole, and its absorption at that density, in VASP, 2 runs (150 to 151 atoms): 1,625 to 1,662 s each on 16 vCPUs (AMD EPYC).", "LAK single point with a core hole, and its absorption at that density, in VASP, 2 runs (150 to 151 atoms): 1,343 to 1,800 s each on 16 vCPUs (AMD EPYC, Intel Xeon).", "LAK ground state, with core levels and field gradients, in VASP, 2 runs (150 to 151 atoms): 378 to 537 s each on 16 vCPUs (AMD EPYC)."]}